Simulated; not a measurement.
{"reaction": "W(CO)5(NCMe) → W(CO)4(NCMe) + CO", "what": "Loss of CO from (acetonitrile)pentacarbonyltungsten as a neutral molecule, in the gas", "ligands": {"CO": "carbonyl", "NCMe": "acetonitrile"}, "about": "Each species is calculated as one uncharged molecule in vacuum, in its lowest form found, whatever its form in a real solid, liquid or vapour. Molecules are chosen to fill series, and some have never been made.", "series": ["Loss of CO from M(CO)5(NCMe) as a neutral molecule, in the gas", "Loss of CO from W(CO)5Z (Z neutral) as a neutral molecule, in the gas"], "method": {"program": "The DFT code, in Gaussian basis sets, with all electrons and scalar relativity (X2C).", "structures": "Shapes, conformers and spins were searched with the learned potential OrbMol-v2. The lowest few of each spin were then relaxed in PBE0-D3(BJ), which also gave the harmonic vibrations. That used x2c-TZVPPall on C and H, and the energies' basis on other atoms.", "energies": "Single points on those structures, each with a search for lower electronic states, in x2c-TZVPPall (quadruple zeta from K on) with added diffuse functions, and with no counterpoise correction. Open shells are unrestricted, and so is a singlet where that lowers it. Each species has the spin that is lowest in ωB97M-V, which is the main method. ωB97M(2) is a double hybrid. Its second-order term can fail badly for a partly filled d shell, above all in the first row.", "CCSD(T)": "On restricted Hartree–Fock orbitals, in x2c-TZVPPall, plus MP2's change on going to x2c-QZVPPall with added diffuse functions. Hf to Hg instead have cc-pwCVTZ-PP and cc-pwCVQZ-PP, with core potentials. The valence is correlated, with any shells just under it, and the rest is frozen. It isn't extrapolated to a complete basis.", "thermal_terms": "An ideal gas at 1 bar, of rigid rotors with PBE0-D3(BJ)'s unscaled harmonic vibrations. The entropy of modes under about 100 cm⁻¹ is damped by Grimme's formula. Only one conformer counts, so entropies and free energies of floppy molecules are rough. All the methods share these terms, and the spin–orbit shift.", "charges_and_bond_orders": "Intrinsic charges and spin populations come from the DFT code's own form of intrinsic atomic orbitals, and bond orders are Wiberg–Mayer indices in similar orbitals.", "spin_orbit_coupling": "Its shift is that of self-consistent two-component PBE0, in a triple-zeta basis with spin–orbit core potentials on heavy atoms. A light degenerate radical has its first-order lowering instead, and a free F, Cl or Br atom has its hydride's shift plus that lowering (an atom's from the DFT code's built-in PBE atom)."}, "check_against_measurements": "On 25 measured binding enthalpies of neutral ligands (mostly CO on transition metals, and amines and ethers on group 13), ωB97M-V is off by a mean of 13 kJ/mol (12%), and misses the marks that were set beforehand. Its changes between like molecules are 52% off, and 23 of the 27 clear ones have the right sign. The other methods' mean errors are PBE0-D3(BJ) 14% (a miss), r²SCAN-D4 17% (a miss), ωB97M(2) 27% (a miss), CCSD(T) 9.9% on 18. CCSD(T)'s leaves out 2 cases with a free Cu atom or opposed spins, withheld by a rule made after this check showed that such values can be far off.", "check_of_the_search": "Of 139 random reactions that were searched again, with 2.5 times the effort and other random starts, 0 of 263 species and 2 of 32 saddles came out over 4 kJ/mol lower. The largest fall in a barrier was 41 kJ/mol (13%). The reaction enthalpies moved by a mean of 0.1 kJ/mol (0.04%). That leaves out 1 whose repeat hadn't ended.", "products_less_reactants": {"enthalpy_at_298_K_kJ_per_mol": {"ωB97M-V": 169.3, "PBE0-D3(BJ)": 186.1, "r²SCAN-D4": 188.3, "ωB97M(2)": 181.0, "CCSD(T)": 169.5}, "agreement": "The 5 values agree on its sign. They span 19 kJ/mol, or 11% of ωB97M-V's.", "its_parts_kJ_per_mol": {"ωB97M-V electronic energy": 176.4, "spin–orbit shift": -0.8, "PBE0-D3(BJ) zero-point energy": -8.6, "heating to 298 K": 2.2}, "PBE0-D3(BJ)_entropy_at_298_K_J_per_mol_K": 163, "ωB97M-V_Gibbs_energy_at_1_bar_kJ_per_mol": {"298 K": 121, "500 K": 86, "700 K": 52}, "D3(BJ)_dispersion's_part_of_PBE0's_value_kJ_per_mol": 10.5}, "the_broken_bond_in_PBE0-D3(BJ)": {"ligand": "CO", "distances_Å": {"W–C": 2.039}, "bond_order": 0.85, "relaxed_force_constant_N_per_m": 242, "ligand's_intrinsic_charge_e": -0.07, "ligand's_Bader_charge_e": -0.3, "electronic_energy_to_part_the_unrelaxed_fragments_kJ_per_mol": 219, "their_relaxation_afterwards_kJ_per_mol": {"the rest": -24, "the ligand": -2}}, "ceilings_on_the_rate": {"method": "A rough ceiling, as no path was searched: the equilibrium constant, times the rate at which the two products would rejoin if every collision of hard spheres 5 Å across did so, and at most kT/h. A barrier to rejoining, a change of spin or the need to line up makes the real rate lower, perhaps by powers of ten. It's the forward rate alone, in the high-pressure limit, so a small molecule at a reactor's pressure can be far slower, and a surface far faster. The rates aren't checked against measurements, and an error of 10 kJ/mol changes one 8-fold at 300 °C. The methods share their entropies, whose error can be tenfold too, and isn't in the spread.", "200 °C": {"log10_of_the_rate_per_s": {"ωB97M-V": -0.1, "PBE0-D3(BJ)": -2.0, "r²SCAN-D4": -2.2, "ωB97M(2)": -1.4, "CCSD(T)": -0.2}, "spread_across_methods_in_powers_of_ten": 2.1, "in_ωB97M-V": {"set_by": "the products' parting", "ΔH_kJ_per_mol": 168, "log10_of_the_prefactor_of_exp(−ΔH/RT)_per_s": 18.4}}, "300 °C": {"log10_of_the_rate_per_s": {"ωB97M-V": 3.1, "PBE0-D3(BJ)": 1.6, "r²SCAN-D4": 1.4, "ωB97M(2)": 2.1, "CCSD(T)": 3.1}, "spread_across_methods_in_powers_of_ten": 1.7, "in_ωB97M-V": {"set_by": "the products' parting", "ΔH_kJ_per_mol": 167, "log10_of_the_prefactor_of_exp(−ΔH/RT)_per_s": 18.4}}, "400 °C": {"log10_of_the_rate_per_s": {"ωB97M-V": 5.4, "PBE0-D3(BJ)": 4.1, "r²SCAN-D4": 3.9, "ωB97M(2)": 4.5, "CCSD(T)": 5.4}, "spread_across_methods_in_powers_of_ten": 1.5, "in_ωB97M-V": {"set_by": "the products' parting", "ΔH_kJ_per_mol": 166, "log10_of_the_prefactor_of_exp(−ΔH/RT)_per_s": 18.3}}}, "species": [{"species": "W(CO)5(NCMe)", "name": "(acetonitrile)pentacarbonyltungsten", "formula": "C7H3NO5W", "spin": "singlet", "spins_tried": ["singlet", "triplet", "quintet"], "starts_relaxed": {"by the learned potential": 46, "by DFT, until clearly higher": 3}, "in_PBE0-D3(BJ)": {"bonds_to_the_centre": [{"ligand": "CO", "count": 4, "distances_Å": {"W–C": 2.039}, "bond_order": 0.85, "relaxed_force_constant_N_per_m": 242, "ligand's_intrinsic_charge_e": -0.07}, {"ligand": "CO", "count": 1, "distances_Å": {"W–C": 1.986}, "bond_order": 1.02, "relaxed_force_constant_N_per_m": 315, "ligand's_intrinsic_charge_e": -0.1}, {"ligand": "NCMe", "count": 1, "distances_Å": {"W–N": 2.155}, "bond_order": 0.42, "relaxed_force_constant_N_per_m": 150, "ligand's_intrinsic_charge_e": 0.12}], "angles_degrees": {"C–W–C": [89, 90, 178], "C–W–N": [91, 180]}, "centre's_charge_e": {"intrinsic": 0.25, "Bader": 1.59}, "dipole_moment_D": 8.28, "highest_filled_level_eV": -6.14, "orbital_gap_eV": 4.55, "zero_point_energy_kJ_per_mol": 233.6, "entropy_at_298_K_J_per_mol_K": 540, "strongest_harmonic_infrared_bands_[cm⁻¹,km/mol]": [[393, 101], [609, 98], [2046, 1185], [2056, 4883], [2176, 202]], "atoms_Å": "W 0.000 0.000 0.000; C 0.849 1.396 -1.220; O 1.331 2.200 -1.871; C 1.822 -0.877 0.264; O 2.849 -1.343 0.443; C -1.809 0.919 -0.208; O -2.812 1.457 -0.292; C 0.381 1.178 1.553; O 0.601 1.858 2.451; C -0.835 -1.353 1.277; O -1.295 -2.086 2.022; C -0.909 -2.814 -3.711; C -0.633 -1.958 -2.583; N -0.413 -1.278 -1.685; H -1.221 -3.800 -3.364; H -1.707 -2.384 -4.318; H -0.015 -2.921 -4.326"}}, {"species": "W(CO)4(NCMe)", "name": "(acetonitrile)tetracarbonyltungsten", "formula": "C6H3NO4W", "spin": "singlet", "spins_tried": ["singlet", "triplet", "quintet"], "starts_relaxed": {"by the learned potential": 74, "by DFT, until clearly higher": 7}, "in_PBE0-D3(BJ)": {"bonds_to_the_centre": [{"ligand": "CO", "count": 2, "distances_Å": {"W–C": 2.028}, "bond_order": 0.89, "relaxed_force_constant_N_per_m": 246, "ligand's_intrinsic_charge_e": -0.1}, {"ligand": "CO", "count": 1, "distances_Å": {"W–C": 1.916}, "bond_order": 1.34, "relaxed_force_constant_N_per_m": 403, "ligand's_intrinsic_charge_e": -0.1}, {"ligand": "CO", "count": 1, "distances_Å": {"W–C": 1.97}, "bond_order": 1.09, "relaxed_force_constant_N_per_m": 323, "ligand's_intrinsic_charge_e": -0.12}, {"ligand": "NCMe", "count": 1, "distances_Å": {"W–N": 2.133}, "bond_order": 0.44, "relaxed_force_constant_N_per_m": 148, "ligand's_intrinsic_charge_e": 0.11}], "angles_degrees": {"C–W–C": [87, 88, 172], "C–W–N": [93, 105, 167]}, "centre's_charge_e": {"intrinsic": 0.3, "Bader": 1.5}, "dipole_moment_D": 10.22, "highest_filled_level_eV": -5.85, "orbital_gap_eV": 3.33, "zero_point_energy_kJ_per_mol": 211.7, "entropy_at_298_K_J_per_mol_K": 506, "strongest_harmonic_infrared_bands_[cm⁻¹,km/mol]": [[404, 39], [2000, 1314], [2033, 3469], [2137, 377], [2362, 36]], "atoms_Å": "W 0.000 0.000 0.000; C 0.344 1.990 0.185; O 0.577 3.111 0.190; C -0.453 0.343 -1.830; O -0.746 0.550 -2.927; C -0.212 -1.973 -0.421; O -0.289 -3.066 -0.751; C 1.880 -0.178 -0.563; O 2.983 -0.286 -0.872; C -4.061 0.206 2.405; C -2.830 0.146 1.656; N -1.859 0.102 1.041; H -4.888 -0.131 1.778; H -3.996 -0.444 3.280; H -4.254 1.228 2.733"}}, {"species": "CO", "name": "carbon monoxide", "formula": "CO", "smiles": "[C-]#[O+]", "spin": "singlet"}], "run_times": ["search over shapes, conformers and spins, with the learned potential OrbMol-v2, 3 runs (2 to 17 atoms): 11 to 201 s each on 4 vCPUs (AMD EPYC, Intel Xeon).", "PBE0-D3(BJ) relaxations and vibrations, in the DFT code, 2 runs (15 to 17 atoms): 1,683 to 2,832 s each on 8 vCPUs (AMD EPYC).", "single points in four functionals, with PBE0's charges and bond orders, in the DFT code, 2 runs (15 to 17 atoms): 230 to 547 s each on 8 vCPUs (AMD EPYC).", "PBE0-D3(BJ) relaxations and vibrations, in the DFT code (2 atoms): 6 s on 4 vCPUs (AMD EPYC).", "single points in four functionals, with PBE0's charges and bond orders, in the DFT code (2 atoms): 9 s on 4 vCPUs (AMD EPYC).", "PBE0 single points without and with spin–orbit coupling, in the DFT code, 2 runs (15 to 17 atoms): 22 to 24 s each on 8 vCPUs (AMD EPYC).", "CCSD(T) in a triple-zeta basis, and MP2 in a quadruple-zeta one, in the DFT code (17 atoms): 38 s on one H200.", "CCSD(T) in a triple-zeta basis, and MP2 in a quadruple-zeta one, in the DFT code (15 atoms): 914 s on 32 vCPUs (Intel Xeon).", "PBE0 single points without and with spin–orbit coupling, in the DFT code (2 atoms): 3 s on 4 vCPUs (AMD EPYC).", "CCSD(T) in a triple-zeta basis, and MP2 in a quadruple-zeta one, in the DFT code (2 atoms): 3 s on 4 vCPUs (AMD EPYC).", "PBE0-D3(BJ) single points of the two unrelaxed fragments, in the DFT code (15 atoms): 65 s on 8 vCPUs (AMD EPYC)."]}